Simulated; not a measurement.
{"formula": "Ba4CaS5", "space_group": "R-3m", "property": "band gap", "method": {"name": "HSE06, without phonons or spin–orbit coupling, but for the values that name the coupling", "program": "dft", "known_error": "In our tests on 150 semiconductors to which it gave 1 to 4 eV, HSE06 missed the measured gap by 0.3 eV on average, and was up to about 1 eV too narrow in ionic ones."}, "notes": ["Coordinates of k are in the reciprocal axes of the conventional cell."], "structure": {"cell": {"a": 4.413, "c": 54.338}, "sites": [["Ba", "6c", 0, 0, 0.2014], ["Ba", "6c", 0, 0, 0.3959], ["Ca", "3a", 0, 0, 0], ["S", "3b", 0, 0, 0.5], ["S", "6c", 0, 0, 0.0973], ["S", "6c", 0, 0, 0.3054]], "relaxed_in": "r²SCAN+rVV10", "starting_structure": "a calculated one from the Alexandria database"}, "values": {"band_gap_eV": 3.03, "gap_type": "indirect", "valence_top_at": "Γ", "conduction_bottom_at": "zone-boundary point k = (0, 0.5, 1)", "least_direct_gap_eV": 3.31, "least_direct_gap_at": "zone-boundary point k = (0, 0.5, 1)", "band_gap_with_spin_orbit_eV": 3.01}, "ground_state": {"method": "r²SCAN+rVV10", "program": "dft", "energy_above_hull_meV_per_atom": 33, "band_gap_eV": 2.41, "magnetic_order": "none"}, "notes_on_the_results": {"notes": ["The gap with spin–orbit coupling is HSE06's, less the 0.02 eV that the coupling takes from the gap in r²SCAN on this structure."]}, "run_times": {"this_property": ["HSE06 single point with band energies (10 atoms, 25 k-points, bands at 3 k-points): 15 s on 16 vCPUs (AMD EPYC).", "r²SCAN single point, 2 runs (10 atoms): 6 s (25 k-points) and 11 s (169 k-points) on 4 vCPUs (AMD EPYC).", "r²SCAN single point with band energies, 2 runs (10 atoms, 25 k-points): 8 s (bands at 9 k-points) and 14 s (bands at 36 k-points) on 4 vCPUs (AMD EPYC).", "r²SCAN+SOC single point with band energies (10 atoms, 25 k-points, with a search for the band edges over many further k-points): 12 s on 16 vCPUs (AMD EPYC).", "Together these used 9.8 vCPU-minutes.", "Of these, the runs added for a study of the band edges with spin–orbit coupling (methods run: r²SCAN, r²SCAN+SOC) used 5.8 vCPU-minutes.", "A calculation may also rest on runs that weren't added for it."]}}